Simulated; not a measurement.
{"formula": "CrSiSe2F", "space_group": "P4/mmm", "property": "band gap", "method": {"name": "HSE06, without phonons or spin–orbit coupling", "program": "dft", "known_error": "In our tests HSE06 left no gap in two magnets that are measured to have one of about 1 eV or more."}, "notes": ["The calculation keeps the crystal's symmetry, so it could miss a gap that needs orbitals or charges to order, or atoms to pair.", "The remaining notes are on the crystal's structure and ground state.", "Without a U, r²SCAN can turn an insulating sulfide or selenide with moments into a metal, as r²SCAN did GaV₄S₈ in our tests, though most such metals had no gap in HSE06 either.", "r²SCAN can give a metal moments that are too large, or that the real one lacks, and can choose the wrong order."], "caution": "The crystal's structure or ground state is in some doubt; see the notes after the results.", "values": {"band_gap_eV": 0.0}, "structure": {"cell": {"a": 4.885, "c": 3.685}, "sites": [["Cr", "1a", 0, 0, 0], ["Si", "1d", 0.5, 0.5, 0.5], ["Se", "2e", 0, 0.5, 0.5], ["F", "1c", 0.5, 0.5, 0]], "relaxed_in": "r²SCAN", "starting_structure": "a calculated one from the Alexandria database"}, "ground_state": {"method": "r²SCAN", "program": "dft", "energy_above_hull_meV_per_atom": 692, "band_gap_eV": 0.0, "magnetic_order": "antiferromagnetic", "kind_of_order_is_decided_in_this_method": false}, "notes_on_the_results": {"notes": ["The remaining notes are on the crystal's structure and ground state.", "The magnetic order is undecided, since the lowest states are too close to rank with confidence."]}, "run_times": {"this_property": ["HSE06 single point with band energies, 2 runs (10 atoms, 5×5×5 k-mesh, bands at 10 k-points, spin-polarised): 52 to 54 s each on 16 vCPUs (AMD EPYC).", "PBEsol+U single point, 2 runs (10 atoms, 16 k-points, spin-polarised): 6 s each on 4 vCPUs (AMD EPYC).", "PBEsol+U search for the lowest filling of the orbitals (10 atoms, 16 k-points, spin-polarised, light settings): 31 s on 4 vCPUs (AMD EPYC).", "Together these used 31 vCPU-minutes."]}}